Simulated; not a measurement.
{"formula": "NaYI4", "space_group": "P2/m", "property": "refractive index and optical absorption", "method": {"name": "r²SCAN with spin–orbit coupling, by independent particles, with the shift that would give HSE06's gap without the coupling, and without excitons, local fields or phonons", "program": "dft", "known_error": "In our tests it missed 15 measured gaps of compounds of Tl, Pb or Bi by 0.4 eV on average, mostly too low, and eight refractive indices were 4% too high."}, "notes": ["Each transition is smeared by 0.1 eV, which limits how well an onset is placed.", "Local fields would lower the index and the absorption most for light polarised perpendicular to its layers. In our tests on four layered semiconductors, that index less the one within the layers was 0.2 to 0.6 too high, so a large birefringence may be half the real one, and a small one many times too small or of the wrong sign.", "The onsets share the error of HSE06's gap. In our tests on 150 semiconductors to which it gave 1 to 4 eV, HSE06 missed the measured gap by 0.3 eV on average, and was up to about 1 eV too narrow in ionic ones.", "The remaining notes are on the crystal's structure and ground state.", "The gap of a halide in r²SCAN+rVV10 is typically 25 to 35% too narrow, by our tests.", "With spin–orbit coupling a gap in r²SCAN+rVV10 is usually too narrow, so it needn't be nearer the real one than the gap without."], "caution": "The crystal's structure or ground state is in some doubt; see the notes after the results.", "values": {"refractive_index_at_long_wavelengths": 2.01, "electronic_permittivity": 4.06, "refractive_index_at_589_nm": 2.1, "refractive_index_at_589_nm_by_polarisation": {"at 39° from a": 2.06, "along b": 2.1, "at 39° from c": 2.13}, "birefringence_at_long_wavelengths": 0.06, "birefringence_at_589_nm": 0.076, "abbe_number": 16, "onset_of_direct_absorption_at_1_per_μm_eV": 3.19, "onset_above_band_gap_eV": 0.27, "onset_of_direct_absorption_at_10_per_μm_eV": 4.14, "direct_absorption_at_589_nm_per_μm": 0, "efficiency_of_an_ideal_solar_cell_0.5_μm_thick_by_direct_absorption_percent": 2.7}, "structure": {"cell": {"a": 6.921, "b": 4.395, "c": 7.709, "beta": 90.09}, "sites": [["Na", "1a", 0, 0, 0], ["Y", "1f", 0, 0.5, 0.5], ["I", "2m", 0.2556, 0, 0.6567], ["I", "2n", 0.2515, 0.5, 0.1848]], "relaxed_in": "r²SCAN+rVV10", "starting_structure": "a calculated one from the Alexandria database"}, "ground_state": {"method": "r²SCAN+rVV10", "program": "dft", "energy_above_hull_meV_per_atom": 15, "magnetic_order": "none"}, "notes_on_the_results": {"notes": ["Every transition is moved up by 0.56 eV, which without the coupling would make the least direct gap 3.24 eV, as in HSE06. The coupling narrows r²SCAN's least direct gap by 0.32 eV, to 2.36 eV, which the shift makes 2.92 eV. It narrows r²SCAN's band gap by 0.32 eV, and the same change turns the 3.24 eV in HSE06 into 2.92 eV.", "Some polarisation reaches 1 per μm at 3.03 eV, and at 4.03 eV all of them do, a spread of 1.00 eV. The first polarisation lies along b and the last at 23° from c, 90° apart. In between, the strongest absorption falls back to 1.6 per μm, at 3.38 eV.", "Up to 10 eV, the mean ε₂, smoothed by 0.1 eV, has peaks of 4.3 at 4.4 eV and 5.7 at 7.5 eV.", "Sunlight (AM1.5G) offers 2.3 mA/cm² above the band gap of 2.92 eV, of which a film 500 nm thick on a mirror, with no reflection at its front, absorbs 1.1. With only the radiative loss of a perfect absorber with that gap, a film's efficiency would be 2.7%.", "Without the coupling, by the same functional and shift, absorption would reach 1 per μm at 3.41 eV, which is 0.17 eV above its band gap of 3.24 eV; the spread between polarisations would be 0.96 eV; the index at 589 nm would be 2.09; the Abbe number would be 17.0; a film's efficiency would be 1.5%.", "The remaining notes are on the crystal's structure and ground state.", "Learned potentials relaxed some other structures of this formula and put them higher, and DFT didn't calculate them, so one may still be lower."]}, "run_times": {"this_property": ["r²SCAN single point, 2 runs (6 atoms): 14 s (48 k-points) and 30 s (168 k-points) on 4 vCPUs (Intel Xeon).", "r²SCAN single point with band energies, 2 runs (6 atoms, 48 k-points): 18 s (bands at 21 k-points) and 39 s (bands at 94 k-points) on 4 vCPUs (Intel Xeon).", "HSE06 single point with band energies (6 atoms, 48 k-points, bands at 5 k-points): 20 s on 16 vCPUs (Intel Xeon).", "r²SCAN+SOC single point with band energies (6 atoms, 48 k-points, with a search for the band edges over many further k-points): 13 s on 16 vCPUs (Intel Xeon).", "r²SCAN+SOC single point with independent-particle optics (6 atoms, 72 k-points, 1,944-point k-mesh for the optics, 178 bands): 7.1 min on 16 vCPUs (Intel Xeon).", "r²SCAN single point with independent-particle optics (6 atoms, 72 k-points, 1,944-point k-mesh for the optics, 89 bands): 45 s on 16 vCPUs (Intel Xeon).", "r²SCAN single point with independent-particle optics (6 atoms, 72 k-points, 36-point k-mesh for the optics, 89 bands, k·p interpolation between the k-points): 81 s on 4 vCPUs (Intel Xeon).", "Together these used 2.5 vCPU-hours."]}}